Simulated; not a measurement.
{"formula": "C6H16Cl2N2Pd", "space_group": "Cc", "property": "Bader charges", "method": {"name": "r²SCAN+rVV10, with Bader's analysis of the density", "program": "our DFT code", "known_error": "In our tests on over 100 crystals, our DFT code's and VASP's mean charges of an element differed by 0.01 e in the median, and by about 0.3 e at most, in perchlorates, where our DFT code's match a calculation with all the electrons."}, "notes": ["Sites are numbered by element in the order of the structure's list, and are given only where an element's atoms differ by 0.05 e or more.", "A Bader charge is not an oxidation state: in a salt it's usually smaller, and in an alloy it also counts how the atoms share the space.", "Our own script averages the atoms' charges, and gives any maximum of the density on a bond between two like atoms of a non-metal or metalloid to those atoms.", "The remaining notes are on the crystal's structure and ground state.", "In a crystal of molecules, the gap in r²SCAN+rVV10 was typically 35 to 45% narrower than by G₀W₀ in our tests."], "structure": {"cell": {"a": 15.931, "b": 5.856, "c": 11.736, "beta": 114.75}, "sites": [["N", "4a", 0, 0.0191, 0], ["N", "4a", 0.1847, 0.1516, 0.1422], ["H", "4a", 0.0162, 0.2659, 0.877], ["H", "4a", 0.0547, 0.2312, 0.419], ["H", "4a", 0.0898, 0.2529, 0.5833], ["H", "4a", 0.1479, 0.122, 0.9488], ["H", "4a", 0.1976, 0.1318, 0.7607], ["H", "4a", 0.2031, 0.4482, 0.0535], ["H", "4a", 0.2199, 0.1006, 0.5392], ["H", "4a", 0.2527, 0.1231, 0.3385], ["H", "4a", 0.2616, 0.4485, 0.2206], ["H", "4a", 0.3022, 0.0416, 0.7532], ["H", "4a", 0.3042, 0.2784, 0.1298], ["H", "4a", 0.3666, 0.4797, 0.9932], ["H", "4a", 0.4054, 0.25, 0.927], ["H", "4a", 0.4071, 0.2399, 0.3831], ["H", "4a", 0.4379, 0.4613, 0.3022], ["H", "4a", 0.4506, 0.2819, 0.0926], ["Pd", "4a", 0.0598, 0.2459, 0.1473], ["C", "4a", 0.0766, 0.1332, 0.5062], ["C", "4a", 0.1607, 0.0074, 0.0277], ["C", "4a", 0.2377, 0.0159, 0.2564], ["C", "4a", 0.2421, 0.3456, 0.1362], ["C", "4a", 0.4255, 0.3739, 0.0039], ["C", "4a", 0.4633, 0.3451, 0.3828], ["Cl", "4a", 0.1352, 0.4985, 0.3102], ["Cl", "4a", 0.4184, 0.1626, 0.6492]], "relaxed_in": "r²SCAN+rVV10", "starting_structure": "a measured one from the Crystallography Open Database"}, "values": {"mean_charges_e": {"N": -1.01, "H": 0.06, "Pd": 0.67, "C": 0.26, "Cl": -0.6}, "charges_of_unlike_sites_e": {"H1": 0.07, "H2": 0.08, "H3": 0.06, "H4": 0.06, "H5": 0.07, "H6": 0.06, "H7": 0.06, "H8": 0.06, "H9": 0.06, "H10": 0.04, "H11": 0.04, "H12": 0.07, "H13": 0.03, "H14": 0.05, "H15": 0.06, "H16": 0.07}, "mean_basin_volumes_Å3": {"N": 8.0, "H": 6.1, "Pd": 20.3, "C": 8.6, "Cl": 30.9}}, "ground_state": {"method": "r²SCAN+rVV10", "program": "our DFT code", "energy_above_hull_meV_per_atom": 156, "magnetic_order": "none"}, "run_times": {"this_property": ["Our DFT code, r²SCAN+rVV10 single point with Bader charges (54 atoms, 100 k-points): 70 s on 16 vCPUs (Intel Xeon)."]}}